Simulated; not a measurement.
{"formula": "K2IrF6", "space_group": "P-3m1", "property": "surface energy and band edges", "of": {"face": "(0 0 0 1)", "termination": "K, with 3 F at 0.25 Å beneath it as cut"}, "method": {"name": "r²SCAN on a slab, with HSE06 for the band edges that are marked so", "program": "dft", "known_error": "Magnets with a gap are untested, and on ten faces of other crystals ionisation energies were on average 0.8 eV too low in r²SCAN and 0.4 eV off in HSE06, and up to 1.7 and 1.1 too low."}, "notes": ["The slab was started in the crystal's magnetic order, and no other was tried at the face.", "The moments are sizes, for each element's outermost atoms, however deep those lie. Each is within a sphere whose radius is about 0.4 of its atom's shortest bond, so a change in that bond at the face changes the value by that alone.", "The cut breaks 20.8 K–F (2.79 Å) bonds per nm², for the two new faces together.", "The slab's atoms weren't shaken in DFT, so any distortion that orders the orbitals at the face may have been missed. In our tests with a U on six faces whose ions have a choice of orbitals, shaking lowered two surface energies, by 12 and 23%.", "The slab is bare and stoichiometric. A learned potential (PET-OMat) chose its cut and starting positions, from which r²SCAN relaxed it, with its middle held. A reconstruction may have been missed.", "The remaining notes are on the crystal's structure and ground state.", "With spin–orbit coupling a gap in r²SCAN is usually too narrow, so it needn't be nearer the real one than the gap without.", "The magnetic orders were compared without spin–orbit coupling, which is strong on Ir, and can change which is lowest.", "r²SCAN can choose the wrong magnetic order, or give one to a crystal that really has none."], "caution": "The crystal's structure or ground state is in some doubt; see the notes after the results.", "structure": {"cell": {"a": 5.766, "c": 4.583}, "sites": [["K", "2d", "1/3", "2/3", 0.2863], ["Ir", "1a", 0, 0, 0], ["F", "6i", 0.1637, 0.8363, 0.7693]], "relaxed_in": "r²SCAN", "starting_structure": "a measured one from the Crystallography Open Database", "slab": {"atoms": 90, "thickness_A": 22.9, "surface_cell": {"a": 5.77, "b": 9.99, "gamma": 90.0}}}, "values": {"surface_energy_J_per_m2": 0.18, "ionisation_energy_eV": 5.51, "electron_affinity_eV": 4.96, "ionisation_energy_hse06_eV": 6.68, "electron_affinity_hse06_eV": 4.54, "gap_at_face_eV": 0.55, "tensile_surface_stress_averaged_over_directions_N_per_m": 0.0, "outer_atoms_move_out_from_slab_middle_A": {"K": -0.18}, "moment_within_spheres_of_topmost_atoms_μB": {"Ir": 0.52}, "their_moment_within_spheres_in_the_crystal_μB": {"Ir": 0.52}}, "ground_state": {"method": "r²SCAN", "program": "dft", "energy_above_hull_meV_per_atom": 0, "magnetic_order": "antiferromagnetic"}, "notes_on_the_results": {"notes": ["The values leave out spin–orbit coupling, which takes the crystal's gap from 0.55 to 0.41 eV, and can move both band edges.", "The remaining notes are on the crystal's structure and ground state.", "Learned potentials relaxed some other structures of this formula and put them higher, and DFT didn't calculate them, so one may still be lower.", "Without a U, the gap in r²SCAN of a compound with moments on an open d shell can be several times too narrow.", "Spin–orbit coupling takes the ground state's largest spin moment from 0.52 to 0.26 μB."]}, "run_times": {"this_property": ["The learned potential PET-OMat, first guess at the structure, which DFT may not use (18 atoms): 9 s on 4 vCPUs (Intel Xeon).", "The learned potential PET-OMat, screening and relaxations of candidate slabs, 4 runs: from 2.1 min (at most 96 atoms, 1 face) to 7.2 min (at most 96 atoms, 10 faces) on 16 vCPUs (AMD EPYC), summing to 17 min.", "r²SCAN relaxation in a fixed cell, 6 runs (spin-polarised, cell with vacuum): from 51 s (54 atoms, 12 k-points, 5 steps) to 3.9 min (90 atoms, 9 k-points, 7 steps) on 16 vCPUs (AMD EPYC), summing to 12 min.", "r²SCAN single point, 12 runs (spin-polarised): from 12 s (18 atoms, 5×5×5 k-mesh) to 3.7 min (90 atoms, 16 k-points, cell with vacuum) on 16 vCPUs (AMD EPYC), summing to 12 min.", "r²SCAN single point with band energies, 4 runs (spin-polarised): from 8 s (18 atoms, 75 k-points, bands at 1 k-point) to 5.8 min (90 atoms, 16 k-points, bands at 20 k-points, cell with vacuum) on 16 vCPUs (AMD EPYC), summing to 11 min.", "r²SCAN single point with band energies (18 atoms, 36 k-points, bands at 1 k-point, spin-polarised): 15 s on 4 vCPUs (AMD EPYC).", "HSE06 single point with band energies (18 atoms, 36 k-points, bands at 1 k-point, spin-polarised): 34 s on 16 vCPUs (AMD EPYC).", "HSE06 single point, 3 runs (spin-polarised, cell with vacuum): from 3.5 min (36 atoms, 9 k-points) to 6.2 min (54 atoms, 9 k-points) on 16 vCPUs (AMD EPYC), summing to 13 min.", "Together these used 18 vCPU-hours.", "These runs were for 3 cuts of its faces together."]}}